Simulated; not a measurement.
{"formula": "MnNi2Pd6", "space_group": "C2/m", "property": "electric field gradients and quadrupole couplings", "method": {"name": "r²SCAN", "program": "our DFT code", "known_error": "In our tests on 74 crystals, none a known magnet or with a U, 83 quadrupole couplings lay typically 10% from the measured ones, but small ones can be far off, and in four salts with nearly degenerate d orbitals Fe's Mössbauer splittings were mostly 1.6 to 3 times too large."}, "notes": ["The gradients are for atoms at rest. Vzz is the tensor's principal value of largest size. A coupling is the size of eQVzz/h, for the isotope's tabulated quadrupole moment Q (Stone, IAEA, INDC(NDS)-0833, 2021). A site's number counts its element's sites in the structure's order.", "The gradient at Ni is less sure than the known error says. In our repeats of gradients over 0.3 × 10²¹ V/m² that passed our other checks, our DFT code's and VASP's sizes differed by over a quarter at 17 of 48 sites of Ni and 12 of 44 of Ir, against 4% of all others.", "The gradients are those of the magnetic state, whose order, uneven filling of the orbitals or slight distortion can give a site a gradient or an asymmetry that the structure's symmetry forbids. Where it makes a site's atoms differ, the largest is given. An NQR line leaves out the hyperfine field of that order, which would split it.", "The remaining notes are on the crystal's structure and ground state.", "r²SCAN can give a metal moments that are too large, or that the real one lacks, and can choose the wrong order."], "caution": "Some of these results are doubtful; see the notes after them.", "structure": {"cell": {"a": 8.435, "b": 3.893, "c": 8.044, "beta": 105.98}, "sites": [["Mn", "2a", 0, 0, 0], ["Ni", "4i", 0.3292, 0, 0.7703], ["Pd", "4i", 0.0028, 0, 0.3234], ["Pd", "4i", 0.3334, 0, 0.4442], ["Pd", "4i", 0.3355, 0, 0.1041]], "relaxed_in": "r²SCAN", "starting_structure": "a calculated one from the Alexandria database"}, "values": {"sites": {"Mn": {"Vzz_1e21_V_per_m2": -2.06, "asymmetry": 0.1, "Vzz_axis": "at 24° to its shortest bond (to Pd)", "isotope": "55Mn", "quadrupole_coupling_size_MHz": 16.4, "highest_NQR_line_MHz": 4.91}, "Ni": {"Vzz_1e21_V_per_m2": 2.56, "asymmetry": 0.15, "isotope": "61Ni", "quadrupole_coupling_size_MHz": 10.0, "highest_NQR_line_MHz": 5.03}, "Pd1": {"Vzz_1e21_V_per_m2": 2.27, "asymmetry": 0.17, "isotope": "105Pd", "quadrupole_coupling_size_MHz": 36.2, "highest_NQR_line_MHz": 10.8}, "Pd2": {"Vzz_1e21_V_per_m2": 1.53, "asymmetry": 0.29, "isotope": "105Pd", "quadrupole_coupling_size_MHz": 24.5, "highest_NQR_line_MHz": 7.22}, "Pd3": {"Vzz_1e21_V_per_m2": 3.07, "asymmetry": 0.32, "isotope": "105Pd", "quadrupole_coupling_size_MHz": 49.0, "highest_NQR_line_MHz": 14.4}}}, "ground_state": {"method": "r²SCAN", "program": "our DFT code", "energy_above_hull_meV_per_atom": 41, "magnetic_order": "ferromagnetic"}, "notes_on_the_results": {"notes": ["By Löwdin's projections, Mn's d orbitals hold 5.49 electrons, and dxy + dx²−y² − (dxz + dyz)/2 − dz² is −0.03, with z along the axis of Vzz. These counts move charge from anions to cations, so they compare only between sites with like neighbours, and to about 0.03 electron. A positive imbalance makes Vzz more positive, but uneven p orbitals, which aren't counted, often outweigh it.", "The gradient at Pd1, Pd2 and Pd3 is what is left of large parts that cancel. In our repeats of gradients over 0.3 × 10²¹ V/m² that passed our other checks, our DFT code's and VASP's sizes differed by over a quarter at 3 of 36 sites of Pd and 12 of 55 of Pt.", "At Ni, Pd1, Pd2 and Pd3, a coarser mesh of k-points may change the gradient by up to a quarter, or by 0.04 × 10²¹ V/m² where it is small."]}, "run_times": {"this_property": ["Our DFT code, r²SCAN single point with electric field gradients, 2 runs (9 atoms, spin-polarised): 99 s (1,536 k-points) and 3.2 min (3,456 k-points) on 16 vCPUs (AMD EPYC).", "Our DFT code, r²SCAN single point (9 atoms, 768 k-points, spin-polarised): 1.9 min on 16 vCPUs (Intel Xeon).", "Together these used 1.8 vCPU-hours."]}}